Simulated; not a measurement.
{"material": "amorphous Ta₄₀Si₃₉Hf₂₁ oxide", "family": "amorphous high-κ oxides", "design": {"base": "Hf", "second": "Si", "second_percent": 39, "third": "Ta", "third_percent": 40, "fourth": null, "fourth_percent": 0, "nitrogen": 0}, "nominal_atomic_percent": {"Hf": 6.56, "O": 68.75, "Si": 12.19, "Ta": 12.5}, "method": "One cell of this glass, which learned potentials quenched from the melt and DFT then relaxed. One cell's values scatter about the glass's. Springs kept the hot anions from pairing. So fast a quench leaves more disorder than a real glass has, and the composition may really crystallise or unmix. VASP then calculated the cells in r²SCAN+rVV10 at one k-point, without spin. A cell counts as relaxed if no force is over 0.15 eV/Å. A learned potential proposes how the ions follow a strain or a field, and directions in which it slides are pinned. That can leave one cell's modulus a fifth too high. The moduli are Voigt's averages, an upper bound. Neighbours are counted within 1.32 times the cation's usual distance to its three nearest anions, and their means are over the cations. The mean bond length averages each kind of bond's median. The formation energy is from the elements' crystals and molecules, whose runs had their own cutoff and k-meshes, with no correction. The electrons' responses are plain r²SCAN's. The spectrum is of independent electrons on a finer mesh, with the empty bands raised by HSE06's shift. Tauc's line is fitted where α is 30,000 to 200,000 per cm, and no gap is given where it ends well below the cells' lowest transitions. The index is at 633 nm, from ε∞ in a finite field, with that spectrum's dispersion.", "check_against_measurements": {"summary": "Against measurements on dense films and bulk glasses of oxides and oxynitrides, this method's mean error, and its root-mean-square error in a change, were: density 1% low and 5% (45 cases); Young's modulus 18% low and 21% (29 cases); index 1% high and 3% (34 cases); dielectric constant κ 3% low and 37% (76 cases); Tauc gap 13% low and 23% (31 cases, and 1 with no value). Over amorphous materials of all sorts, they were 1% high and 2% for 50 bond lengths, and 1% high and 13% for 53 coordination numbers. No formation energy or thermal conductivity was compared.", "properties": {"density": {"bar": "met", "least_change_taken_as_resolved": "12%"}, "Young's modulus": {"bar": "missed, with an error in a change of 21% (23% among films), against a bar of 11% and 64% for predicting no change", "least_change_taken_as_resolved": "26%"}, "refractive index": {"bar": "missed, with an error in a change of 4.1% among films, against a bar of 3.5% and 19% for predicting no change", "least_change_taken_as_resolved": "7%"}, "dielectric constant κ": {"bar": "missed, with an error in a change of 37% (45% among films), against a bar of 15% and 90% for predicting no change", "least_change_taken_as_resolved": "57%"}, "Tauc gap": {"bar": "missed, with an error in a change of 23%, against a bar of 9% and 39% for predicting no change", "least_change_taken_as_resolved": "26%"}, "mean bond length": {"bar": "missed, with an error in a change of 2.7% among films, against a bar of 2% and 22% for predicting no change", "least_change_taken_as_resolved": "4%"}, "mean coordination number": {"bar": "missed, with an error in a change of 13% (15% among films), against a bar of 10% and 69% for predicting no change", "least_change_taken_as_resolved": "17%"}}}, "atoms_in_the_cell": {"Hf": 6, "O": 66, "Si": 12, "Ta": 12}, "density_g_per_cm3": 5.421, "youngs_modulus_gpa": 65.42, "mean_coordination": 4.9, "mean_bond_length_angstrom": 1.864, "formation_energy_ev_per_atom": -3.106, "static_dielectric_constant": 8.909, "refractive_index": 1.787, "tauc_gap_ev": 5.264, "bulk_modulus_gpa": 49.623, "shear_modulus_gpa": 25.549, "electronic_dielectric_constant": 3.101, "hse06_gap_between_levels_at_gamma_ev": 4.852, "failures": [], "structure_from_the_learned_potential": {"cubic_cell_side_angstrom": 11.333, "positions_angstrom": {"Hf": [[10.621, 5.705, 6.751], [6.512, 1.755, 11.148], [7.801, 4.267, 7.91], [0.394, 6.902, 1.95], [9.818, 2.271, 1.576], [10.339, 10.267, 2.8]], "O": [[8.786, 4.517, 5.847], [5.64, 11.235, 7.388], [5.698, 1.394, 9.246], [7.484, 3.508, 10.053], [3.632, 0.131, 5.633], [9.434, 5.898, 3.283], [9.624, 5.886, 10.631], [1.602, 10.541, 8.628], [6.825, 6.164, 0.602], [0.148, 4.489, 5.499], [10.352, 11.003, 9.901], [9.139, 10.113, 1.026], [7.69, 2.688, 3.786], [1.966, 9.393, 5.979], [6.551, 5.446, 6.905], [10.795, 9.248, 7.112], [9.302, 1.512, 8.448], [3.248, 10.38, 1.583], [3.145, 2.357, 1.892], [5.437, 3.09, 0.82], [0.103, 10.577, 4.436], [7.399, 5.94, 9.337], [5.022, 6.447, 2.46], [4.839, 9.976, 3.637], [10.296, 3.469, 3.402], [0.85, 5.348, 3.009], [7.528, 8.579, 10.168], [7.72, 0.051, 9.935], [10.109, 2.097, 10.955], [5.412, 0.199, 0.364], [3.219, 1.22, 8.29], [9.726, 7.177, 5.629], [10.27, 8.161, 2.689], [7.861, 1.547, 1.253], [4.743, 6.121, 5.032], [2.093, 9.317, 10.935], [8.479, 7.888, 7.884], [0.467, 1.851, 1.813], [1.104, 6.791, 6.378], [4.854, 8.777, 6.071], [2.156, 0.577, 3.527], [6.97, 10.547, 2.345], [6.932, 5.347, 3.86], [11.309, 6.874, 8.602], [9.081, 9.42, 4.505], [0.542, 10.275, 1.573], [4.734, 3.949, 3.298], [1.886, 8.123, 2.003], [9.684, 4.698, 8.156], [5.446, 8.546, 0.98], [0.603, 1.622, 9.076], [4.101, 10.391, 9.405], [6.795, 0.109, 4.903], [0.521, 6.639, 0.013], [2.578, 8.252, 8.613], [5.903, 7.705, 8.135], [9.351, 0.71, 3.027], [7.226, 2.422, 7.306], [7.327, 7.859, 5.394], [8.257, 10.6, 7.107], [5.467, 1.404, 2.824], [1.154, 0.882, 6.631], [10.202, 8.427, 10.372], [7.368, 7.757, 2.575], [8.79, 4.071, 1.243], [1.556, 3.001, 3.9]], "Si": [[4.599, 0.389, 8.582], [5.296, 5.407, 3.677], [10.793, 6.941, 10.154], [1.932, 9.553, 1.212], [2.675, 9.624, 9.486], [4.691, 2.721, 2.213], [0.411, 4.116, 3.97], [7.279, 7.526, 8.971], [10.424, 1.273, 9.613], [6.149, 7.235, 1.62], [1.646, 0.792, 8.184], [1.804, 1.926, 2.7]], "Ta": [[5.147, 10.273, 1.715], [8.066, 5.003, 11.118], [7.337, 0.827, 3.22], [8.733, 7.555, 3.846], [7.521, 0.768, 8.113], [8.978, 9.876, 10.596], [9.077, 9.011, 6.47], [8.548, 4.297, 4.058], [5.158, 10.485, 5.4], [1.702, 11.134, 5.192], [5.861, 7.087, 6.282], [1.176, 8.313, 7.307]]}}, "structure_relaxed_by_dft": {"cubic_cell_side_angstrom": 11.24, "positions_angstrom": {"Hf": [[10.552, 5.623, 6.712], [6.483, 1.762, 11.045], [7.751, 4.213, 7.83], [0.328, 6.685, 2.036], [9.756, 2.25, 1.573], [10.23, 10.163, 2.772]], "O": [[8.795, 4.424, 5.78], [5.571, 11.101, 7.359], [5.639, 1.408, 9.165], [7.45, 3.435, 9.957], [3.607, 0.261, 5.594], [9.51, 5.843, 3.188], [9.511, 5.856, 10.549], [1.565, 10.436, 8.551], [6.729, 6.102, 0.584], [0.24, 4.341, 5.57], [10.255, 10.951, 9.777], [9.044, 10.091, 1.011], [7.576, 2.72, 3.728], [1.943, 9.367, 5.84], [6.628, 5.484, 6.794], [10.692, 9.154, 7.023], [9.192, 1.589, 8.353], [3.178, 10.204, 1.442], [3.145, 2.442, 1.889], [5.467, 3.142, 0.824], [0.046, 10.648, 4.389], [7.3, 5.846, 9.271], [5.003, 6.467, 2.477], [4.737, 9.923, 3.597], [10.265, 3.374, 3.439], [0.967, 5.149, 3.064], [7.455, 8.495, 10.122], [7.645, 0.084, 9.856], [9.998, 2.145, 10.853], [5.322, 0.269, 0.361], [3.178, 1.215, 8.25], [9.578, 7.057, 5.582], [10.184, 8.08, 2.677], [7.813, 1.522, 1.247], [4.699, 6.075, 5.035], [1.987, 9.073, 10.801], [8.362, 7.819, 7.83], [0.497, 1.828, 1.761], [1.055, 6.761, 6.211], [4.743, 8.745, 6.051], [2.241, 0.427, 3.349], [6.894, 10.449, 2.328], [7.0, 5.488, 3.856], [0.007, 6.8, 8.534], [9.001, 9.321, 4.436], [0.5, 10.173, 1.52], [4.832, 3.957, 3.315], [1.771, 7.985, 2.041], [9.618, 4.639, 8.133], [5.382, 8.513, 0.906], [0.599, 1.656, 9.009], [4.041, 10.297, 9.396], [6.751, 0.106, 4.896], [0.491, 6.487, 0.088], [2.606, 8.164, 8.454], [5.774, 7.625, 8.136], [9.268, 0.724, 3.029], [7.085, 2.413, 7.176], [7.228, 7.913, 5.352], [8.18, 10.523, 7.059], [5.411, 1.403, 2.807], [1.123, 0.91, 6.569], [10.163, 8.366, 10.309], [7.349, 7.755, 2.465], [8.704, 4.053, 1.326], [1.549, 2.736, 3.986]], "Si": [[4.54, 0.372, 8.55], [5.332, 5.437, 3.683], [10.737, 6.869, 10.097], [1.841, 9.363, 1.168], [2.631, 9.491, 9.403], [4.704, 2.76, 2.205], [0.494, 3.948, 4.045], [7.18, 7.443, 8.926], [10.318, 1.319, 9.514], [6.096, 7.226, 1.564], [1.61, 0.791, 8.111], [1.842, 1.832, 2.642]], "Ta": [[5.051, 10.222, 1.685], [7.984, 4.941, 11.04], [7.281, 0.815, 3.197], [8.636, 7.446, 3.795], [7.431, 0.789, 8.026], [8.912, 9.8, 10.493], [8.958, 8.93, 6.399], [8.545, 4.254, 3.98], [5.085, 10.445, 5.365], [1.695, 11.111, 5.095], [5.787, 7.086, 6.268], [1.174, 8.259, 7.18]]}}, "run_times": ["melt and quench on the learned potential PET-MAD-S 1.6 (with VASP's single points, to correct its pressure), 5 runs (96 to 99 atoms): 6,826 to 10,394 s each on 4 vCPUs (AMD EPYC).", "r²SCAN+rVV10 relaxation in VASP, 6 runs (96 to 103 atoms): 428 to 1,414 s each on 16 vCPUs (AMD EPYC, Intel Xeon).", "r²SCAN response to a field in VASP, 4 runs (96 to 99 atoms): 1,934 to 4,274 s each on 16 vCPUs (AMD EPYC, Intel Xeon).", "r²SCAN response to a field in VASP (again, by damped steps, as the Born charges had missed their sum rule), 3 runs (96 to 99 atoms): 1,970 to 4,574 s each on 16 vCPUs (AMD EPYC, Intel Xeon).", "r²SCAN+rVV10 force constants in VASP, 4 runs (96 to 99 atoms): 623 to 1,559 s each on 16 vCPUs (AMD EPYC, Intel Xeon).", "r²SCAN+rVV10 elastic constants in VASP, 6 runs (96 to 103 atoms): 869 to 1,999 s each on 16 vCPUs (AMD EPYC).", "HSE06 levels in VASP, 4 runs (96 to 99 atoms): 191 to 237 s each on 16 vCPUs (AMD EPYC).", "r²SCAN optical spectrum in VASP, 4 runs (96 to 99 atoms): 539 to 787 s each on 16 vCPUs (AMD EPYC, Intel Xeon).", "melt and quench on the learned potential PET-MAD-S 1.6 (103 atoms): 5,336 s on 4 vCPUs (AMD EPYC)."]}